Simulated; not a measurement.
{"formula": "NaClO3", "space_group": "P2_13", "property": "the formation energy and the cohesive energy", "method": {"name": "the RPA on formation and cohesion, starting from the crystal as relaxed in r²SCAN", "program": "VASP 6.6.1", "as_run": ["VASP calculated the energy by the RPA, with exact exchange, on r²SCAN's orbitals, for the structure that r²SCAN relaxed, and moved no atom."], "by_quantity": ["formation energy, cohesive energy: RPA"], "in_general": "Exact exchange plus correlation in the random-phase approximation (RPA), on r²SCAN's orbitals, for the relaxed crystal, its elements and most free atoms, without vibrations. It takes metals and magnets. In our tests it missed 41 measured formation enthalpies by 0.05 eV per atom on average, and r²SCAN by 0.07. Twelve light insulators' cohesive energies were 0.1 to 0.4 eV per atom below the measurements in Goldzak et al. (2022). VASP gives the exchange and correlation energies. In a second check, our DFT code repeats them for the crystal and most elements, but no free atom. Our own scripts combine and extrapolate runs with several cutoffs, k-meshes, boxes and frozen cores.", "caveats": ["In our tests the RPA bound most nonmagnetic oxides and fluorides too weakly, usually by under 0.1 eV per atom, and at worst by about 0.2.", "The error is judged from the changes with the k-mesh and from tests against a second program. The cohesive energy's error also has an allowance for the free atoms, which is largest, and partly a guess, for an open d shell. Both errors leave out the RPA's own error.", "The RPA's orbitals, r²SCAN's and not PBEsol's, were chosen here partly because they matched measured energies and volumes slightly better, in tests that may have included this crystal.", "In our tests on seven salts of Na, the RPA's formation energies on r²SCAN's orbitals were lower in VASP than in a second program, by 0.02 to 0.04 eV per atom."]}, "notes": ["VASP calculated the energy by the RPA, with exact exchange, on r²SCAN's orbitals, for the structure that r²SCAN relaxed, and moved no atom.", "The error is judged from the changes with the k-mesh and from tests against a second program. The cohesive energy's error also has an allowance for the free atoms, which is largest, and partly a guess, for an open d shell. Both errors leave out the RPA's own error. Between two forms of one formula the elements cancel, which usually leaves an error of 0.01 to 0.025 eV per atom. The calculations went as far as 27 k-points for NaClO₃."], "values": {"formation_energy_by_the_RPA_in_eV_per_atom": -0.68, "cohesive_energy_by_the_RPA_in_eV_per_atom": 2.59}, "structure": {"cell": {"a": 6.539}, "sites": [["Na", "4a", 0.0692, 0.0692, 0.0692], ["Cl", "4a", 0.4152, 0.4152, 0.4152], ["O", "12b", 0.0007, 0.1993, 0.4063]], "relaxed_in": "r²SCAN", "starting_structure": "a measured one from the Crystallography Open Database"}, "notes_on_the_results": {"notes": ["Formation energy by the RPA: −0.68 ± 0.03 eV per atom, from bcc Na (space group Im-3m), Cl₂ molecules and O₂ molecules, whose energies were found beforehand. Solid Na is as r²SCAN+rVV10 relaxed it.", "r²SCAN itself gives a formation energy of −0.735 eV per atom. In our tests the RPA bound most nonmagnetic oxides and fluorides too weakly, usually by under 0.1 eV per atom, and at worst by about 0.2.", "Cohesive energy by the RPA: 2.59 ± 0.05 eV per atom, from free atoms, without zero-point motion. For comparison, it gives 1.00 for bcc Na, 1.16 for Cl₂ molecules and 2.46 for O₂ molecules, in eV per atom.", "r²SCAN itself gives a cohesive energy of 2.91 eV per atom. On the same structure as the RPA, exact exchange alone gives 0.6 eV per atom."], "on_the_method": {"uncertainty_of_the_calculation": {"formation energy": "0.03 eV per atom", "cohesive energy": "0.05 eV per atom"}}}, "run_times": {"this_calculation": ["Choice of k-meshes: 2 s on 4 vCPUs (Intel Xeon).", "VASP, r²SCAN ground state, 3 runs (20 atoms): from 40 s (3×3×3 k-mesh) to 2.2 min (6×6×6 k-mesh) on 16 vCPUs (AMD EPYC), summing to 3.6 min.", "VASP, RPA@r²SCAN total energy with its ground state (20 atoms, 2×2×2 k-mesh, 540 eV cutoff, all bands, 360 eV response cutoff): 4.6 h on 32 vCPUs (AMD EPYC).", "VASP, RPA@r²SCAN total energy at reduced cutoffs with its ground state, 2 runs (20 atoms, 400 eV cutoff, bands to 220 eV, 150 eV response cutoff): 10 min (2×2×2 k-mesh) and 35 min (3×3×3 k-mesh) on 32 vCPUs.", "Together these used 173 vCPU-hours."]}}